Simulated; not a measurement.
{"material": "amorphous In₅₈Sn₂₆W₁₆ oxide", "nominal_atomic_percent": {"In": 20.21, "O": 65.16, "Sn": 9.06, "W": 5.57}, "how_its_cells_were_made": "The learned potential PET-MAD-S 1.6 cooled 6 melts of about 99 atoms (starting temperature 3300 to 4100 K) at 73 to 90 K/ps, with its pressure corrected to DFT's, to 45% of their starting temperature, and then to 300 K in a few ps. VASP, in r²SCAN+rVV10 without spin, then relaxed each glass's atoms and volume at 0 K. Springs kept the hot anions from pairing. So fast a quench leaves more disorder than a real glass has, and the composition may really crystallise or unmix.", "cell": "Number 6 of 6. One cell's values scatter about the glass's.", "atoms_in_the_cell": {"In": 20, "O": 63, "Sn": 9, "W": 5}, "structure": {"method": "A learned potential's quench, last relaxed in r²SCAN+rVV10 by our DFT code.", "cubic_cell_side_angstrom": 11.031, "positions_angstrom": {"In": [[9.7, 1.35, 7.51], [7.23, 2.46, 4.61], [1.47, 6.44, 7.95], [9.68, 0.27, 4.59], [0.48, 5.66, 0.37], [7.06, 0.29, 9.63], [0.66, 0.57, 0.17], [1.39, 2.76, 9.18], [8.95, 2.99, 10.56], [3.76, 4.17, 6.41], [6.62, 5.27, 10.44], [3.96, 1.26, 7.22], [5.86, 0.13, 2.83], [8.87, 10.86, 1.61], [5.45, 2.97, 1.56], [8.27, 5.18, 1.96], [0.27, 8.66, 2.81], [10.19, 8.26, 6.47], [4.01, 0.33, 10.38], [3.55, 4.82, 9.77]], "O": [[7.27, 3.67, 0.72], [6.4, 7.16, 4.05], [10.66, 1.55, 1.85], [2.09, 2.1, 3.03], [5.46, 0.09, 6.34], [2.34, 1.6, 10.73], [4.85, 8.12, 1.27], [2.71, 9.7, 0.07], [1.16, 8.47, 7.45], [9.63, 4.83, 0.31], [10.27, 3.45, 7.13], [5.29, 2.72, 6.43], [5.08, 5.68, 5.99], [7.1, 4.36, 3.61], [0.15, 7.66, 4.72], [7.59, 10.27, 7.85], [9.89, 4.03, 2.92], [5.5, 4.68, 8.65], [10.53, 10.51, 6.51], [3.24, 3.16, 8.32], [0.42, 6.6, 2.22], [0.07, 1.86, 4.58], [8.34, 0.99, 0.05], [7.25, 6.65, 0.84], [10.74, 9.87, 0.88], [6.07, 7.17, 9.61], [4.73, 4.51, 0.36], [0.88, 4.31, 4.22], [8.08, 1.9, 8.65], [3.03, 10.95, 8.5], [0.01, 7.5, 10.37], [0.17, 10.38, 9.37], [10.46, 6.38, 7.57], [1.81, 4.82, 6.61], [7.55, 3.85, 6.35], [5.69, 9.92, 10.25], [10.66, 2.01, 9.92], [8.31, 1.13, 5.9], [6.56, 9.97, 4.41], [8.49, 9.18, 10.78], [5.59, 8.5, 6.88], [5.19, 0.98, 0.98], [8.3, 8.83, 5.66], [8.09, 4.4, 9.03], [2.55, 6.71, 0.19], [5.52, 2.12, 3.45], [3.54, 6.41, 8.35], [2.38, 8.43, 2.57], [9.15, 5.59, 5.31], [2.72, 2.32, 5.53], [1.4, 4.88, 9.61], [8.11, 1.02, 3.19], [0.86, 1.53, 7.47], [5.45, 1.55, 9.0], [1.15, 3.86, 1.37], [1.0, 10.62, 3.58], [9.43, 8.58, 8.45], [2.46, 10.86, 5.87], [8.99, 6.91, 3.0], [3.75, 10.97, 3.46], [9.48, 9.65, 3.3], [7.41, 6.4, 7.06], [7.09, 9.5, 1.9]], "Sn": [[5.49, 6.67, 7.76], [0.86, 3.16, 5.95], [7.78, 8.46, 3.62], [6.57, 8.4, 0.17], [6.55, 3.06, 7.97], [6.99, 5.65, 5.14], [9.03, 5.06, 7.31], [1.33, 10.45, 7.53], [10.59, 5.9, 3.93]], "W": [[10.13, 8.96, 9.99], [3.11, 8.22, 0.99], [0.39, 2.99, 2.7], [2.33, 0.63, 4.19], [6.67, 9.82, 6.37]]}}, "density": {"method": "The volume that VASP's r²SCAN+rVV10 gave after the learned potential's quench.", "known_error": "It was 4% from the measured density (root mean square) in 45 oxide glasses and dense films.", "g_per_cm3": 6.55}, "thermal_conductivity": {"method": "Calculated by the harmonic theory of Allen and Feldman, in r²SCAN+rVV10 without spin, by our plane-wave PAW DFT code. That relaxed the cell's atoms again at its volume, to 0.003 eV/Å, and found its force constants by perturbation theory, at 500 eV and Γ. They were interpolated to 4×4×4 wavevectors, with the long-ranged forces of the Born charges. A mode's diffusivity sums its couplings to the others by the heat flux, and we gave that sum's delta function a Gaussian's standard deviation of 1.1 meV, which is four spacings of the lower half of the modes. The modes have Bose–Einstein statistics, and the structure is frozen at every temperature. Anharmonicity, the long free paths of sound waves, any electrons' heat and a film's interfaces are left out.", "known_error": "It usually reads low, and it failed its check on films. For about 55 bulk oxide glasses at room temperature, it gave a median 0.8 of the measured value, and 0.65 to 1.1 for eight in ten. About a quarter of those were measured as diffusivities, which we multiplied by our own heat capacities. For 19 oxide and nitride films the median was 0.8 too, but that range was 0.5 to 1.6, and it predicted the changes between one laboratory's films no better than assuming none. In–Zn and In–Ga–Zn oxides read 0.45 to 0.75, and no oxide of Hf or Zr could be checked. Other temperatures are nearly unchecked, and the cold values can be much lower still, as Si₃N₄'s was at 100 K.", "at_300_k_w_per_m_k": 0.679, "along_x_y_and_z_at_300_k_w_per_m_k": [0.665, 0.698, 0.674], "by_temperature_w_per_m_k": {"100 K": 0.377, "150 K": 0.497, "200 K": 0.58, "250 K": 0.638, "300 K": 0.679, "400 K": 0.729, "500 K": 0.756, "600 K": 0.772}}, "dielectric_response": {"method": "Perturbation theory in r²SCAN+rVV10 by our DFT code, on a shifted 2×2×2 mesh, with the ions' part from the harmonic modes at Γ. One soft mode can dominate that part in a cell.", "known_error": "These weren't themselves checked against measurements. In 356 oxide cells both constants were a median 2% above those of a method in VASP, whose static constant erred by about 25% against measured oxides. That one was 1.6 to 1.8 times too high for five of nine films with much La or Zr, and only 0.4 to 0.6 of the four highest measured constants, those of Nb₂O₅, SrTa₂O₆, LaLuO₃ and a bismuth borate.", "electronic_dielectric_constant": 4.07, "static_dielectric_constant": 13.8, "mean_born_charges_e": {"In": 3.35, "O": -2.06, "Sn": 4.12, "W": 5.19}}, "run_times": ["r²SCAN+rVV10 relaxation, perturbation theory with a field and Allen–Feldman sums in our DFT code (97 atoms): 517 s on 16 vCPUs (AMD EPYC)."]}